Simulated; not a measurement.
{"formula": "Cs2Mn3Cl8", "space_group": "C2/m", "property": "relaxed structure and formation energy", "method": {"name": "r²SCAN+U+rVV10 (U = 1.7 eV on Mn)", "program": "dft", "known_error": "On oxides and halides with a U in our tests, it missed measured formation enthalpies by 0.03 eV per atom and volumes by 2% on average. Its competing phases and elements may have used any of our builds. Put on one zero, their energies agreed within 0.13 meV per atom in nine of ten, but about one magnetic run in fifty ended in another state."}, "notes": ["A learned potential took the relaxation's first steps, and DFT finished it. No distortion of lower symmetry was looked for, except any that an order of spins or orbitals brings, so the crystal may be unstable against one.", "The hull is built from a list of measured and predicted phases of these elements, in the same method. Most of those were relaxed by a learned potential and then loosely by DFT, which in a few left the potential's cell as it was.", "The energies of the metals with a U, and of O₂, F₂ and Cl₂, each have a shift that is fitted to measured formation enthalpies.", "A label such as Mn1 counts that element's sites, in the structure's order.", "The formation energy is relative to bcc Cs, Mn's fitted energy and Cl₂'s fitted energy.", "Its gap is called direct or indirect in the zone of the magnetic cell, which is twice as large as the crystal's primitive cell and folds its bands.", "In our tests on five chlorides and bromides, the gap in r²SCAN with a U was up to 1.5 eV too narrow.", "r²SCAN+U+rVV10 can choose the wrong magnetic order, or give one to a crystal that really has none."], "values": {"formation_energy_eV_per_atom": -1.837, "energy_above_hull_meV_per_atom": 65, "band_gap_eV": 4.07, "gap_is_direct": false, "least_direct_gap_eV": 4.15, "density_g_per_cm3": 3.03, "volume_Å3_per_atom": 30.15, "magnetic_order": "antiferromagnetic", "kind_of_order_is_decided_in_this_method": true, "net_moment_μB_per_formula_unit": 0.0, "dimensions_of_bonding": 3, "is_polar": false, "nearest_neighbours_Å": {"Mn–Cl": 2.51, "Cs–Cl": 3.33}, "neighbours": {"Cs": "6 Cl at 3.33 to 3.48 Å [distorted CsCl₆ trigonal prism]", "Mn1": "6 Cl (4 at 2.51 and 2 at 2.59 Å) [MnCl₆ octahedron, angles 84 to 96°]", "Mn2": "6 Cl (2 at 2.51, 2 at 2.52 and 2 at 2.67 Å) [MnCl₆ octahedron, angles 82 to 98°]", "Cl1": "3 Mn (1 at 2.59 and 2 at 2.67 Å) and 1 Cs at 3.39 Å", "Cl2": "2 Mn at 2.51 Å (93° apart) and 1 Cs at 3.33 Å", "Cl3": "2 Mn at 2.51 and 2.52 Å (99° apart) and 2 Cs at 3.35 and 3.48 Å"}, "shortest_distances_of_other_pairs_Å": {"Mn–Mn": 3.64}, "lowest_mixture_of_other_formulas": [{"formula": "CsMnCl3", "space_group": "R-3m", "share_of_atoms": 0.641, "formation_energy_eV_per_atom": -1.982, "structure_is_from": "the Materials Project"}, {"formula": "CsMn4Cl9", "space_group": "I4_1/a", "share_of_atoms": 0.359, "formation_energy_eV_per_atom": -1.759, "structure_is_from": "the Materials Project"}], "energy_above_that_mixture_meV_per_atom": 65}, "structure": {"cell": {"a": 16.378, "b": 7.595, "c": 6.577, "beta": 106.64}, "sites": [["Cs", "4i", 0.2617, 0, 0.8284], ["Mn", "2a", 0, 0, 0], ["Mn", "4h", 0, 0.2601, 0.5], ["Cl", "4i", 0.0898, 0, 0.3937], ["Cl", "4i", 0.4009, 0, 0.5446], ["Cl", "8j", 0.0861, 0.2323, 0.8829]], "relaxed_in": "r²SCAN+U+rVV10 (U = 1.7 eV on Mn)", "before_relaxation": {"source": "a calculated one from the Alexandria database", "space_group": "C2/m", "cell": {"a": 16.476, "b": 7.781, "c": 6.676, "beta": 107.23}, "sites": [["Cs", "4i", 0.2658, 0, 0.8253], ["Mn", "2a", 0, 0, 0], ["Mn", "4h", 0, 0.26, 0.5], ["Cl", "4i", 0.0893, 0, 0.3925], ["Cl", "4i", 0.4023, 0, 0.5357], ["Cl", "8j", 0.0853, 0.226, 0.8786]]}}, "notes_on_the_results": {"notes": ["Through its 6 Cl, each Mn shares edges with 4 Mn. That count leaves out Cs.", "Another structure of this formula, one built by analogy with a form of Na₂Mn₃Cl₈, in space group R-3m, lies 12 meV per atom above the crystal.", "The relaxed crystal is itself among the listed phases, one from Alexandria.", "Occupations of the d shells' natural orbitals, out of 1 for each spin, with U = 1.7 eV on Mn: Mn1, majority 1.00 × 4, 0.99 and minority 0.10, 0.09, 0.03, 0.02 × 2; Mn2, majority 1.00 × 4, 0.99 and minority 0.09, 0.08, 0.03, 0.02 × 2."]}, "run_times": {"relaxation_and_ground_state": ["The learned potential PET-OMat, first guess at the structure, which DFT may not use (13 atoms): 7 s on 4 vCPUs (AMD EPYC).", "r²SCAN+U+rVV10 single point, 5 runs (13 atoms, spin-polarised): from 18 s (16 k-points, light settings) to 26 s (30 k-points, light settings) on 4 vCPUs (Intel Xeon), summing to 1.9 min.", "r²SCAN+U+rVV10 single point, 14 runs (spin-polarised): from 5 s (13 atoms, 36 k-points, light settings) to 30 s (26 atoms, 64 k-points) on 16 vCPUs, summing to 3.4 min.", "r²SCAN+U+rVV10 relaxation (13 atoms, 30 k-points, spin-polarised, 5 steps): 8 s on 16 vCPUs (AMD EPYC).", "r²SCAN+U+rVV10 single point with band energies, 2 runs (26 atoms, 64 k-points, spin-polarised): 73 s (bands at 14 k-points) and 2.7 min (bands at 62 k-points) on 16 vCPUs (Intel Xeon).", "Together these used 2.1 vCPU-hours."]}}